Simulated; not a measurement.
{"formula": "Zn2In2Bi", "space_group": "P4/mbm", "property": "optical response and colour of a metal", "method": {"name": "r²SCAN", "program": "dft", "known_error": "In our tests on 21 metals, its reflectance near 633 nm missed the measured one by 4 percentage points in the median, but by 19 to 28 in copper, TiN and AuAl₂, and in an earlier test by 38 in VN."}, "notes": ["The spectrum is that of independent particles, without local fields or spin–orbit coupling. The free electrons' damping isn't calculated, but taken as 0.1 eV. The transitions between bands are smeared by 0.1 eV, and their lifetimes, which would smooth peaks and dips, are left out.", "A reflectance is a flat surface's at normal incidence, and the colour is that of its mirror reflection in daylight. They and ε are means over polarisations. The film is free-standing and has that mean ε, and the sunlight is AM1.5G. The sphere is far smaller than the wavelength, and a value for a range is a mean over photon energy.", "The lowest plasmon is taken as the first energy at which ε₁ rises through zero with an ε₂ under 2, or under 5 if that zero is sharp. The strongest peak of energy loss can lie far higher. Over 8 eV ε₁ often grazes zero, so the plasmon can be many eV wide, and another zero could have counted. Its energy hasn't been tested against measurement."], "values": {"unscreened_plasma_energy_of_free_electrons_eV": 6.89, "least_unscreened_plasma_energy_over_polarisations_eV": 6.71, "polarisation_of_plasmon_and_onset": "none, as they are those of the mean ε", "lowest_plasmon_eV": 11.36, "interband_onset_eV": null, "reflectance_percent": {"450 nm": 82, "550 nm": 82, "633 nm": 83, "650 nm": 83}, "permittivity_at_633_nm": {"ε1": -35, "ε2": 25}, "interband_ε2": {"0.5 eV": 186, "0.75 eV": 122, "1 eV": 88, "1.25 eV": 58, "1.5 eV": 43, "2 eV": 23, "3 eV": 8.8, "5 eV": 2.0}, "plasmonic_quality_−ε1/ε2_at_633_nm": 1.4, "colour_CIELAB": {"L*": 93, "a*": 0, "b*": 1, "C*": 1}, "sunlight_absorbed_by_an_opaque_piece_percent": 16, "daylight_through_a_10_nm_film_percent": 13, "width_of_hyperbolic_range_eV": 0.0, "absorption_of_a_small_sphere_in_water_um2_per_um3": {"400 to 700 nm": 6.4, "700 to 1350 nm": 1.5}, "mean_interband_ε2_from_800_to_2500_nm": 92}, "structure": {"cell": {"a": 7.486, "c": 4.161}, "sites": [["Zn", "4g", 0.1186, 0.6186, 0], ["In", "4h", 0.3219, 0.8219, 0.5], ["Bi", "2a", 0, 0, 0]], "relaxed_in": "r²SCAN", "starting_structure": "a calculated one from the Alexandria database"}, "ground_state": {"method": "r²SCAN", "program": "dft", "energy_above_hull_meV_per_atom": 161, "magnetic_order": "none"}, "notes_on_the_results": {"notes": ["The free electrons' plasma energy is 6.89 eV (7.0 across c and 6.7 along c). With the transitions between bands, the lowest plasmon lies at 11.36 eV, where the mean ε₁ rises through zero and ε₂, with the free electrons' part, is 0.34.", "The mean ε₂ of the transitions between bands is already over 1 at 0.3 eV, the lowest energy that is looked at, so no onset is given. A clear window, in which it stays under 1 just above the plasmon, is looked for only where the plasmon lies under 5 eV.", "At 633 nm, by axis, ε is −43 + 25i across c and −21 + 24i along c. Depending on the polarisation, it reflects 86% across c and 75% along c, a contrast of 11 points.", "The absorption of a small sphere of it in water has no strong, clear peak between 0.5 and 5 eV, but rises to 73 μm² per μm³ by 5 eV. The sphere's plasmon needs ε₁ near −3.5 and a small ε₂."]}, "run_times": {"this_property": ["r²SCAN single point with independent-particle optics (10 atoms, 252 k-points, 63-point k-mesh for the optics, 134 bands, k·p interpolation between the k-points): 72 s on 4 vCPUs (AMD EPYC)."]}}